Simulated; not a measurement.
{"formula": "Y5SiS4", "space_group": "I4/m", "property": "optical response and colour of a metal", "method": {"name": "r²SCAN", "program": "dft", "known_error": "In our tests on 21 metals, its reflectance near 633 nm missed the measured one by 4 percentage points in the median, but by 19 to 28 in copper, TiN and AuAl₂, and in an earlier test by 38 in VN."}, "notes": ["The spectrum is that of independent particles, without local fields or spin–orbit coupling. The free electrons' damping isn't calculated, but taken as 0.1 eV. The transitions between bands are smeared by 0.1 eV, and their lifetimes, which would smooth peaks and dips, are left out.", "A reflectance is a flat surface's at normal incidence, and the colour is that of its mirror reflection in daylight. They and ε are means over polarisations. The film is free-standing and has that mean ε, and the sunlight is AM1.5G. The sphere is far smaller than the wavelength, and a value for a range is a mean over photon energy. The dip is the lowest clear local minimum from 390 to 750 nm, and its place is only rough.", "The lowest plasmon is taken as the first energy at which ε₁ rises through zero with an ε₂ under 2, or under 5 if that zero is sharp. The strongest peak of energy loss can lie far higher."], "structure": {"cell": {"a": 8.865, "c": 5.599}, "sites": [["Y", "2a", 0, 0, 0], ["Y", "8h", 0.2032, 0.4014, 0], ["Si", "2b", 0, 0, 0.5], ["S", "8h", 0.0997, 0.6976, 0]], "relaxed_in": "r²SCAN", "starting_structure": "a calculated one from the Alexandria database"}, "values": {"unscreened_plasma_energy_of_free_electrons_eV": 4.96, "least_unscreened_plasma_energy_over_polarisations_eV": 4.74, "polarisation_of_plasmon_and_onset": "along c", "lowest_plasmon_eV": 1.77, "interband_onset_eV": null, "width_of_clear_window_above_plasmon_eV": 0.0, "reflectance_percent": {"450 nm": 25, "550 nm": 24, "633 nm": 17, "650 nm": 16}, "permittivity_at_633_nm": {"ε1": 2.0, "ε2": 3.3}, "dip_in_reflectance": {"wavelength_nm": 660, "reflectance_percent": 15}, "interband_ε2": {"0.5 eV": 22, "0.75 eV": 7.2, "1 eV": 3.3, "1.25 eV": 1.8, "1.5 eV": 1.2, "2 eV": 3.3, "3 eV": 5.5, "5 eV": 4.8}, "colour_CIELAB": {"L*": 55, "a*": -7, "b*": -3, "C*": 8}, "sunlight_absorbed_by_an_opaque_piece_percent": 47, "daylight_through_a_10_nm_film_percent": 62, "width_of_hyperbolic_range_eV": 0.0, "absorption_of_a_small_sphere_in_water_um2_per_um3": {"400 to 700 nm": 20, "700 to 1350 nm": 25}, "mean_interband_ε2_from_800_to_2500_nm": 5.3}, "ground_state": {"method": "r²SCAN", "program": "dft", "energy_above_hull_meV_per_atom": 0, "magnetic_order": "none"}, "notes_on_the_results": {"notes": ["The free electrons' plasma energy is 4.96 eV (4.7 across c and 5.4 along c). The plasmon is given for light polarised along c, where the crystal conducts best. With the transitions between bands, the lowest plasmon lies at 1.77 eV, where that polarisation's ε₁ rises through zero and ε₂, with the free electrons' part, is 2.3. With such a loss a zero counts only if its width is under a fifth of its energy, and this one's width is 0.29 eV, which depends on the assumed damping. By axis, the lowest plasmons are: 1.80 eV across c and 1.77 eV along c.", "Up to 8 eV, the mean ε₂ of the transitions between bands has a local peak of 5.6 at 3.1 eV. For light polarised along c, the ε₂ of the transitions between bands is already over 1 at 0.3 eV, the lowest energy that is looked at, so no onset is given. It is over 1 at the plasmon, so no clear window, in which it would stay under 1, opens there.", "At 633 nm, depending on the polarisation, it reflects 16% across c and 21% along c, a contrast of 5 points.", "Between 0.5 and 5 eV, a small sphere of it in water absorbs with its most prominent peak at 1.61 eV, where its cross-section for each volume is 98 μm² per μm³ and ε is −3.6 + 1.7i for the polarisation that absorbs most. The sphere's plasmon needs ε₁ near −3.5 and a small ε₂."]}, "run_times": {"this_property": ["r²SCAN single point with independent-particle optics (10 atoms, 320 k-points, 88 empty bands): 48 min on 4 vCPUs (AMD EPYC)."]}}